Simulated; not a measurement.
{"formula": "Ba3In2Sn9", "space_group": "Immm", "property": "electric field gradients and quadrupole couplings", "method": {"name": "r²SCAN", "program": "dft", "known_error": "In our tests on 74 crystals, 83 quadrupole couplings of various elements lay typically 10% from the measured ones, and within 25% four times in five, though small ones can be far off."}, "notes": ["The gradients are for atoms at rest. Vzz is the tensor's principal value of largest size. A coupling is the size of eQVzz/h, for the isotope's tabulated quadrupole moment Q (Stone, IAEA, INDC(NDS)-0833, 2021). A site's number counts its element's sites in the structure's order.", "Spin–orbit coupling is left out, which can move the gradients at and beside In and Sn. In our tests it moved some heavy elements' by next to nothing, and Bi's in Bi₂Se₃ by over half.", "The remaining notes are on the crystal's structure and ground state.", "r²SCAN puts grey tin, the reference for Sn, about 0.1 eV per atom too far below white tin, the metal (against the real difference in Mehl et al., arXiv:2010.07168). So a metal's formation energy can be about 0.1 eV too high for each Sn atom, as our fit to measured intermetallics also finds, with a wide scatter. That changes its energy above the hull only where elemental Sn is a competing phase."], "caution": "Some of these results are doubtful; see the notes after them.", "values": {"sites": {"Ba1": {"Vzz_1e21_V_per_m2": 1.47, "asymmetry": 0.14, "isotope": "137Ba", "quadrupole_coupling_size_MHz": 8.41, "highest_NQR_line_MHz": 4.22}, "Ba2": {"Vzz_1e21_V_per_m2": -1.41, "asymmetry": 0.73, "isotope": "137Ba", "quadrupole_coupling_size_MHz": 8.02, "highest_NQR_line_MHz": 4.35}, "In": {"Vzz_1e21_V_per_m2": 7.11, "asymmetry": 0.18, "Vzz_axis": "along a", "isotope": "115In", "quadrupole_coupling_size_MHz": 133, "highest_NQR_line_MHz": 22.1}, "Sn1": {"Vzz_1e21_V_per_m2": 14.9, "asymmetry": 0.2}, "Sn2": {"Vzz_1e21_V_per_m2": -7.94, "asymmetry": 0.1}, "Sn3": {"Vzz_1e21_V_per_m2": -4.01, "asymmetry": 0.93}}}, "structure": {"cell": {"a": 5.27, "b": 11.645, "c": 14.571}, "sites": [["Ba", "2a", 0, 0, 0], ["Ba", "4i", 0, 0, 0.3071], ["In", "4h", 0, 0.1857, 0.5], ["Sn", "2d", 0.5, 0, 0.5], ["Sn", "8l", 0, 0.2755, 0.15], ["Sn", "8l", 0, 0.3603, 0.3473]], "relaxed_in": "r²SCAN", "starting_structure": "a calculated one from the Alexandria database"}, "ground_state": {"method": "r²SCAN", "program": "dft", "energy_above_hull_meV_per_atom": 95, "magnetic_order": "none"}, "notes_on_the_results": {"notes": ["By Löwdin's projections, In's p orbital along the axis of Vzz holds 0.54 electrons, and the two across it 0.63 each on average. These counts move charge from anions to cations, so they compare only between sites with like neighbours, and to about 0.03 electron. In our tests an imbalance of under 0.2 electron followed the gradient poorly.", "At Ba1, Ba2, Sn1, Sn2 and Sn3, a coarser mesh of k-points may change the gradient by up to a quarter, or by 0.04 × 10²¹ V/m² where it is small.", "Where the asymmetry is near 1, Vzz's sign and axis say little."]}, "run_times": {"this_property": ["r²SCAN single point with electric field gradients, 2 runs (14 atoms): 14 s (432 k-points) and 20 s (288 k-points) on 16 vCPUs.", "r²SCAN single point (14 atoms, 288 k-points): 16 s on 16 vCPUs (AMD EPYC).", "Together these used 13 vCPU-minutes."]}}